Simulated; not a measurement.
{"material": "amorphous Mo₅₉Ta₂₉Ni₁₂", "family": "amorphous metals", "design": {"base": "Mo", "second": "Ta", "second_percent": 29, "third": "Ni", "third_percent": 12, "fourth": null, "fourth_percent": 0}, "nominal_atomic_percent": {"Mo": 59.0, "Ni": 12.0, "Ta": 29.0}, "method": "One cell of this glass, which learned potentials quenched from the melt and DFT then relaxed. One cell's values scatter about the glass's. So fast a quench leaves more disorder than a real glass has, and the composition may really crystallise or unmix. VASP then calculated the cells in r²SCAN at one k-point, without spin. A cell counts as relaxed if no force is over 0.15 eV/Å. For the moduli, our DFT code relaxed the atoms of this cell further, to a tolerance of 0.01 eV/Å, in r²SCAN at one k-point, at VASP's volume and with spin treated as in VASP. No atom moved by more than 0.03 Å. Our DFT code then relaxed the atoms again under each of six strains, at ±1%. A cell gives no moduli if an atom then moves by over 0.15 Å. One k-point is coarse for a metal, so a finer mesh could move the moduli either way. The moduli are Voigt's averages, an upper bound. Neighbours are counted within the mean of their solid-angle shells, and their means are over the atoms. The mean bond length is over all those pairs. The check against measurements used each kind of bond's median instead, and not this mean. The formation energy is from the elements' crystals and molecules, whose runs had their own cutoff and k-meshes, with no correction.", "check_against_measurements": {"summary": "Against measurements on amorphous metals, this method's mean error, and its root-mean-square error in a change, were: density 3% high and 9% (31 cases); Young's modulus 9% low and 17% (58 cases, and 2 with no value). Over amorphous materials of all sorts, they were 1% high and 2% for 50 bond lengths, and 1% high and 13% for 53 coordination numbers. No formation energy or thermal conductivity was compared. Magnetisations were compared almost only for alloys rich in Fe, Co and Ni. The spins start parallel, so a dilute alloy can keep a moment here and really be no ferromagnet, as Co₄₅Y₅₅ did, with 0.12 T. Moduli for which DFT relaxed the atoms under strain, as here, weren't compared with measurements. In those that were, a learned potential proposed how the atoms shift, which relaxes them less fully, and so gives stiffer values. So this record's method is probably further below measured moduli, on average, than that comparison shows.", "properties": {"density": {"bar": "missed, with an error in a change of 9%, against a bar of 5.5% and 80% for predicting no change", "least_change_taken_as_resolved": "10%"}, "Young's modulus": {"bar": "unchecked", "least_change_taken_as_resolved": "22%"}}}, "atoms_in_the_cell": {"Mo": 60, "Ni": 12, "Ta": 30}, "density_g_per_cm3": 12.001, "youngs_modulus_gpa": 146.859, "mean_coordination": 12.765, "mean_bond_length_angstrom": 2.896, "formation_energy_ev_per_atom": 0.169, "bulk_modulus_gpa": 225.004, "shear_modulus_gpa": 52.781, "failures": [], "structure_from_the_learned_potential": {"cubic_cell_side_angstrom": 11.816, "positions_angstrom": {"Mo": [[10.411, 6.502, 5.396], [2.015, 5.562, 10.095], [8.305, 2.945, 3.653], [3.95, 2.199, 4.154], [2.607, 10.604, 9.08], [9.08, 0.515, 3.71], [10.877, 1.581, 8.714], [2.54, 5.104, 7.504], [3.606, 4.741, 5.091], [11.41, 8.923, 1.846], [1.799, 2.688, 5.859], [7.507, 10.158, 0.217], [1.818, 11.018, 1.734], [11.187, 0.356, 6.068], [0.558, 8.145, 4.135], [9.283, 6.707, 9.853], [0.118, 6.323, 2.409], [2.731, 3.212, 11.649], [3.936, 9.047, 7.6], [8.097, 10.897, 5.674], [8.438, 5.638, 3.36], [5.692, 4.892, 7.503], [9.082, 10.031, 2.675], [4.567, 6.774, 8.976], [1.549, 0.926, 7.701], [7.483, 5.982, 5.801], [8.591, 2.242, 9.941], [5.497, 0.088, 0.423], [6.279, 1.065, 5.075], [9.61, 8.783, 0.025], [4.335, 3.878, 9.431], [6.748, 10.75, 2.963], [6.784, 5.068, 1.374], [3.457, 1.429, 1.395], [5.326, 10.157, 5.461], [11.671, 6.009, 8.108], [3.549, 0.071, 6.306], [2.326, 5.799, 0.891], [6.598, 2.4, 8.477], [5.95, 3.966, 4.399], [6.56, 7.527, 11.106], [6.002, 11.613, 7.617], [9.0, 11.124, 8.053], [0.605, 5.117, 5.076], [6.45, 8.737, 7.298], [7.504, 8.354, 4.654], [0.182, 7.112, 11.312], [7.955, 9.192, 9.514], [11.477, 3.524, 7.077], [0.685, 9.682, 11.131], [7.07, 0.2, 10.072], [10.485, 4.45, 10.105], [2.749, 6.492, 3.495], [11.765, 10.695, 8.416], [4.643, 5.374, 11.317], [4.964, 6.888, 5.939], [10.885, 2.012, 11.374], [10.654, 8.686, 9.242], [6.265, 1.849, 2.473], [4.724, 6.902, 1.436]], "Ni": [[3.24, 10.821, 11.492], [0.931, 1.751, 1.388], [5.86, 6.241, 3.602], [7.187, 6.656, 8.474], [2.586, 9.777, 4.07], [7.263, 3.366, 6.224], [11.653, 8.319, 6.85], [9.77, 7.673, 3.228], [10.444, 2.122, 2.081], [10.573, 4.397, 2.985], [9.593, 4.143, 5.41], [11.722, 10.824, 3.734]], "Ta": [[4.742, 8.507, 3.611], [1.209, 0.547, 10.784], [2.188, 8.414, 1.627], [7.303, 4.822, 10.305], [1.686, 0.714, 3.965], [10.263, 9.551, 5.222], [1.474, 3.117, 9.19], [0.037, 4.298, 0.577], [4.362, 4.16, 2.11], [8.814, 3.492, 0.778], [8.933, 1.684, 6.551], [2.243, 7.317, 6.072], [5.295, 9.975, 9.892], [9.038, 7.839, 7.204], [4.941, 9.46, 0.983], [1.387, 10.2, 6.171], [11.162, 2.429, 4.403], [4.028, 1.064, 9.693], [4.356, 2.536, 6.974], [1.719, 3.619, 2.896], [3.268, 8.043, 10.87], [4.3, 11.502, 3.246], [8.943, 4.556, 7.875], [8.33, 0.815, 0.881], [9.373, 6.179, 0.722], [7.292, 7.928, 1.982], [10.006, 11.323, 10.504], [11.081, 11.57, 1.337], [5.923, 2.613, 11.565], [1.531, 8.113, 8.706]]}}, "structure_relaxed_by_dft": {"cubic_cell_side_angstrom": 11.805, "positions_angstrom": {"Mo": [[10.446, 6.445, 5.464], [1.969, 5.556, 10.101], [8.276, 2.948, 3.663], [4.009, 2.196, 4.185], [2.651, 10.598, 9.013], [9.258, 0.467, 3.759], [10.818, 1.587, 8.701], [2.516, 5.06, 7.482], [3.618, 4.712, 5.143], [11.411, 8.902, 1.843], [1.808, 2.692, 5.866], [7.504, 10.145, 0.19], [1.808, 11.049, 1.713], [11.201, 0.375, 6.055], [0.639, 8.157, 4.113], [9.259, 6.705, 9.831], [0.182, 6.335, 2.418], [2.642, 3.143, 11.65], [3.925, 9.007, 7.543], [8.118, 10.885, 5.596], [8.381, 5.639, 3.369], [5.672, 4.858, 7.469], [9.077, 9.995, 2.679], [4.513, 6.744, 8.932], [1.577, 0.925, 7.685], [7.485, 5.888, 5.781], [8.587, 2.261, 9.994], [5.464, 0.107, 0.378], [6.342, 1.042, 5.044], [9.654, 8.781, 11.788], [4.223, 3.862, 9.393], [6.738, 10.733, 2.931], [6.774, 5.041, 1.384], [3.426, 1.449, 1.455], [5.331, 10.189, 5.42], [11.606, 6.004, 8.112], [3.571, 0.072, 6.314], [2.348, 5.785, 0.863], [6.551, 2.467, 8.542], [5.983, 3.992, 4.413], [6.549, 7.571, 11.157], [6.034, 11.585, 7.562], [8.999, 11.06, 7.996], [0.618, 5.118, 5.022], [6.494, 8.731, 7.23], [7.459, 8.37, 4.636], [0.172, 7.125, 11.29], [7.912, 9.189, 9.476], [11.451, 3.509, 7.081], [0.66, 9.681, 11.08], [7.074, 0.22, 10.0], [10.452, 4.437, 10.129], [2.82, 6.393, 3.461], [11.784, 10.715, 8.394], [4.618, 5.348, 11.296], [5.002, 6.894, 5.922], [10.91, 2.019, 11.443], [10.601, 8.693, 9.187], [6.278, 1.848, 2.461], [4.748, 6.924, 1.429]], "Ni": [[3.206, 10.783, 11.449], [0.9, 1.743, 1.477], [5.82, 6.255, 3.587], [7.116, 6.654, 8.464], [2.557, 9.907, 4.039], [7.245, 3.268, 6.251], [11.694, 8.266, 6.856], [9.797, 7.642, 3.294], [10.391, 2.15, 2.106], [10.547, 4.463, 3.015], [9.533, 4.138, 5.402], [11.708, 10.844, 3.723]], "Ta": [[4.635, 8.494, 3.656], [1.187, 0.549, 10.759], [2.217, 8.439, 1.602], [7.299, 4.853, 10.323], [1.688, 0.741, 4.005], [10.3, 9.541, 5.282], [1.353, 3.118, 9.269], [11.782, 4.343, 0.604], [4.394, 4.131, 2.105], [8.794, 3.493, 0.781], [8.957, 1.66, 6.593], [2.21, 7.273, 6.052], [5.287, 9.964, 9.843], [9.027, 7.788, 7.154], [4.926, 9.488, 0.995], [1.429, 10.19, 6.177], [11.167, 2.468, 4.426], [3.984, 1.081, 9.657], [4.408, 2.488, 6.959], [1.733, 3.616, 2.925], [3.264, 8.068, 10.83], [4.298, 11.511, 3.195], [8.942, 4.527, 7.915], [8.303, 0.787, 0.881], [9.406, 6.205, 0.802], [7.288, 7.936, 2.011], [9.989, 11.322, 10.459], [11.038, 11.528, 1.291], [5.923, 2.595, 11.486], [1.548, 8.072, 8.7]]}}, "run_times": ["melt and quench on the learned potential PET-MAD-S 1.6, 6 runs (98 to 102 atoms): 4,236 to 5,233 s each on 4 vCPUs (Intel Xeon).", "tight r²SCAN relaxation in our DFT code, 6 runs (98 to 102 atoms): 61 to 140 s each on 16 vCPUs (AMD EPYC, Intel Xeon).", "r²SCAN relaxations in our DFT code at a strain of each sign, 24 runs (98 to 102 atoms): 102 to 384 s each on 16 vCPUs (AMD EPYC, Intel Xeon)."]}